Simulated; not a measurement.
{"formula": "Ca2Pb3(AsO4)3Cl", "space_group": "P6_3/m", "property": "band gap under pressure", "method": {"name": "r²SCAN, from cells of slightly less and more volume with the shape and atoms relaxed, at 0 K", "program": "dft", "known_error": "In our tests of r²SCAN on nine mostly stiff crystals without moments, the gap's dE/d ln V was on average 1.0 eV from the measured one and its dE/dP 7 meV per GPa, though a soft crystal's error per GPa can be many times that."}, "notes": ["The slopes leave out spin–orbit coupling, which can change them.", "The remaining notes are on the crystal's structure and ground state.", "The gap in r²SCAN is typically 20 to 30% too narrow, by our tests.", "With spin–orbit coupling a gap in r²SCAN is usually too narrow, so it needn't be nearer the real one than the gap without."], "caution": "The crystal's structure or ground state is in some doubt; see the notes after the results.", "structure": {"cell": {"a": 10.224, "c": 7.109}, "sites": [["Ca", "4f", "1/3", "2/3", 0.0067], ["Pb", "6h", 0.2612, 0.0238, 0.25], ["As", "6h", 0.4232, 0.392, 0.25], ["O", "6h", 0.1525, 0.6293, 0.25], ["O", "6h", 0.5298, 0.1455, 0.25], ["O", "12i", 0.0889, 0.3655, 0.5603], ["Cl", "2b", 0, 0, 0]], "relaxed_in": "r²SCAN", "starting_structure": "a calculated one from the Materials Project"}, "values": {"gap_slope_with_pressure_meV_per_GPa": -34.9, "gap_slope_with_log_volume_eV": 2.3, "least_direct_gap_slope_with_log_volume_eV": 2.12, "hydrostatic_bulk_modulus_GPa": 65.8}, "ground_state": {"method": "r²SCAN", "program": "dft", "energy_above_hull_meV_per_atom": 0, "band_gap_eV": 4.0, "band_gap_with_spin_orbit_eV": 3.58, "magnetic_order": "none"}, "notes_on_the_results": {"notes": ["With 2% less and more volume (steps of 0.02 in ln V), and the shape and atoms relaxed, the pressure changes by +1.37 and −1.26 GPa, which is a bulk modulus of 65.8 GPa. Each 1% of volume changes a by 0.42% and c by 0.17%.", "The r²SCAN gap changes by −48 meV when squeezed and by +44 meV when stretched, so dE/d ln V is 2.30 eV and dE/dP is −34.9 meV per GPa.", "The least direct gap changes by −45 meV when squeezed and by +40 meV when stretched, so its dE/d ln V is 2.12 eV and its dE/dP is −32.2 meV per GPa.", "The remaining notes are on the crystal's structure and ground state.", "The ground state's band edges weren't searched for again with spin–orbit coupling, so its gap with that may be too wide."]}, "run_times": {"this_property": ["r²SCAN relaxation in a fixed cell, 5 runs (42 atoms, 96 k-points): from 23 s (1 step) to 2.3 min (5 steps) on 16 vCPUs, summing to 4.9 min.", "r²SCAN single point with band energies, 3 runs (42 atoms, 36 k-points, bands at 22 k-points): 15 to 24 s each on 16 vCPUs, summing to 59 s.", "Together these used 94 vCPU-minutes."]}}